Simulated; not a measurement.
{"formula": "Ba2GeSb4S10", "space_group": "P4_2/mbc", "property": "electric field gradients and quadrupole couplings", "method": {"name": "r²SCAN+rVV10", "program": "dft", "known_error": "In our tests on 74 crystals, 83 quadrupole couplings of various elements lay typically 10% from the measured ones, and within 25% four times in five, though small ones can be far off."}, "notes": ["The gradients are for atoms at rest. Vzz is the tensor's principal value of largest size. A coupling is the size of eQVzz/h, for the isotope's tabulated quadrupole moment Q (Stone, IAEA, INDC(NDS)-0833, 2021). A site's number counts its element's sites in the structure's order.", "Spin–orbit coupling is left out, which can move the gradients at and beside Sb. In our tests it moved some heavy elements' by next to nothing, and Bi's in Bi₂Se₃ by over half.", "The remaining notes are on the crystal's structure and ground state.", "The gap in r²SCAN+rVV10 is typically 20 to 30% too narrow, by our tests."], "structure": {"cell": {"a": 11.393, "c": 13.569}, "sites": [["Ba", "8g", 0.2334, 0.7334, 0.25], ["Ge", "4b", 0, 0, 0.25], ["Sb", "8h", 0.039, 0.845, 0], ["Sb", "8h", 0.1309, 0.4126, 0], ["S", "8h", 0.2306, 0.7437, 0], ["S", "16i", 0.0192, 0.1531, 0.3492], ["S", "16i", 0.021, 0.3185, 0.1335]], "relaxed_in": "r²SCAN+rVV10", "starting_structure": "a measured one from the Crystallography Open Database"}, "values": {"sites": {"Ba": {"Vzz_1e21_V_per_m2": -2.76, "asymmetry": 0.43, "isotope": "137Ba", "quadrupole_coupling_size_MHz": 15.7, "highest_NQR_line_MHz": 8.1}, "Ge": {"Vzz_1e21_V_per_m2": -1.75, "asymmetry": 0.0, "isotope": "73Ge", "quadrupole_coupling_size_MHz": 8.31, "highest_NQR_line_MHz": 1.39}, "Sb1": {"Vzz_1e21_V_per_m2": -18.3, "asymmetry": 0.18, "Vzz_axis": "at right angles to c", "isotope": "121Sb", "quadrupole_coupling_size_MHz": 241, "highest_NQR_line_MHz": 71.7}, "Sb2": {"Vzz_1e21_V_per_m2": -25.9, "asymmetry": 0.07, "Vzz_axis": "at right angles to c", "isotope": "121Sb", "quadrupole_coupling_size_MHz": 340, "highest_NQR_line_MHz": 102}, "S1": {"Vzz_1e21_V_per_m2": -14.2, "asymmetry": 0.43, "isotope": "33S", "quadrupole_coupling_size_MHz": 23.8, "highest_NQR_line_MHz": 12.3}, "S2": {"Vzz_1e21_V_per_m2": 12.5, "asymmetry": 0.67, "isotope": "33S", "quadrupole_coupling_size_MHz": 21.0, "highest_NQR_line_MHz": 11.2}, "S3": {"Vzz_1e21_V_per_m2": -12.0, "asymmetry": 0.61, "isotope": "33S", "quadrupole_coupling_size_MHz": 20.1, "highest_NQR_line_MHz": 10.7}}}, "ground_state": {"method": "r²SCAN+rVV10", "program": "dft", "energy_above_hull_meV_per_atom": 0, "magnetic_order": "none"}, "notes_on_the_results": {"notes": ["By Löwdin's projections, Sb1's p orbital along the axis of Vzz holds 0.85 electrons, and the two across it 0.74 each on average; Sb2's p orbital along the axis of Vzz holds 1.00 electrons, and the two across it 0.73 each on average. These counts move charge from anions to cations, so they compare only between sites with like neighbours, and to about 0.03 electron. In our tests such counts followed large changes of a gradient, but not always those of about 10%."]}, "run_times": {"this_property": ["r²SCAN+rVV10 single point with electric field gradients (68 atoms, 36 k-points): 49 s on 16 vCPUs (AMD EPYC).", "r²SCAN+rVV10 single point (68 atoms, 36 k-points): 87 s on 16 vCPUs (AMD EPYC).", "Together these used 36 vCPU-minutes."]}}